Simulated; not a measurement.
{"formula": "CaSiO3", "space_group": "P2_1/c", "property": "point defect", "of": {"defect": "Li on Ca's site", "site": ["Ca", "4e", 0.0289, 0.1246, 0.2527]}, "method": {"name": "HSE06 supercell at one k-point, with the atoms held where r²SCAN left them after a search in PBEsol, and corrected for its size", "program": "VASP 6.6.1, with our DFT code for the band gap and the permittivities, and pydefect 0.10.1 for the correction", "known_error": "Only two deep acceptors' levels were checked, which were 0.06 and 0.13 eV deeper than measured; it binds localised holes less deeply than our study in r²SCAN, by up to 2 eV in the widest gaps."}, "notes": ["Only the nearest neighbours are listed, so longer bonds may be left out.", "The remaining notes are on the crystal's structure and ground state.", "The gap in r²SCAN is typically 20 to 30% too narrow, by our tests."], "caution": "Some of these results are doubtful; see the notes after them.", "structure": {"cell": {"a": 7.075, "b": 7.32, "c": 15.417, "beta": 95.51}, "sites": [["Ca", "4e", 0.0289, 0.1246, 0.2527], ["Ca", "4e", 0.2601, 0.6266, 0.5998], ["Ca", "4e", 0.2632, 0.1218, 0.602], ["Si", "4e", 0.2306, 0.1584, 0.9075], ["Si", "4e", 0.2306, 0.5924, 0.9076], ["Si", "4e", 0.4434, 0.6238, 0.3015], ["O", "4e", 0.0346, 0.6392, 0.8494], ["O", "4e", 0.0358, 0.1124, 0.8479], ["O", "4e", 0.2337, 0.1223, 0.0092], ["O", "4e", 0.2369, 0.6278, 0.0099], ["O", "4e", 0.2725, 0.1242, 0.39], ["O", "4e", 0.2997, 0.6238, 0.2144], ["O", "4e", 0.3299, 0.1253, 0.201], ["O", "4e", 0.4063, 0.6967, 0.8644], ["O", "4e", 0.4076, 0.0556, 0.8642]], "relaxed_in": "r²SCAN", "starting_structure": "a measured one from the Crystallography Open Database"}, "values": {"host_band_gap_eV": 6.71, "stable_charges": [0, -1], "further_charges_may_be_stable": true, "transition_levels": [{"charges": "0/-1", "above_valence_band_eV": 1.03, "below_conduction_band_eV": 5.67}]}, "ground_state": {"method": "r²SCAN", "program": "our DFT code", "energy_above_hull_meV_per_atom": 0, "magnetic_order": "none"}, "notes_on_the_results": {"notes": ["Charges from +1 to −1 were calculated, in a supercell of 120 atoms whose images lie 10.2 Å apart. There, at one mean-value k-point, away from Γ, VASP relaxed eleven defect structures with PBEsol, and then, with r²SCAN, the best at each charge that the defect held. A relaxation stops, often at its first step in the second functional, once it is predicted to gain under 4 meV more in the first or 8 meV in the second, and that gain is counted. One that runs out of steps may have up to 50 meV left. The size correction (after Kumagai and Oba) uses a static permittivity of 6.8 to 7.3 by axis. Of three sites it is on the one that is lowest at a charge of −1, by 0.01 and 0.04 eV in PBEsol. Its other charges were started only there, and on another site its levels may differ.", "VASP then ran HSE06 on two of the defect's structures and on the perfect cell, with the atoms held. Those are the states that were stable in r²SCAN or might become so, and the hybrid hasn't tested any other charge. The valence-band top is the perfect cell's highest level, moved by r²SCAN's step from its k-point to the true top, and the gap of 6.7 eV is HSE06's by our DFT code.", "As the Fermi level rises through the gap, the defect's charge goes from 0 to −1. (0/−1) lies 1.03 eV above the valence-band top and 5.67 eV below the conduction-band bottom. No positive state was found to be stable in the gap (but no starting structure put a second hole into the first one's distortion).", "Counting from the valence-band top, the study from r²SCAN's energies, in the same gap, has (0/−1) at 1.97 eV. That study's energy at a charge of 0 isn't plain r²SCAN's, whose self-interaction tends to spread a carrier. The trapped hole's energy is taken from its orbital, as calculated in the same structure without that carrier.", "At a charge of −1, it has 5 O at 2.11 to 2.56 Å, where Ca had 7 O at 2.34 to 2.60 Å (of which 2 O are now 2.68 to 3.10 Å away), and lies 0.3 Å off the site. At a charge of 0, with one unpaired electron and 65% of the atoms' spin on one O, it has 3 O at 1.99 to 2.21 Å, where Ca had 7 O at 2.34 to 2.60 Å (of which 4 O are now 2.64 to 3.25 Å away), and lies 0.5 Å off the site.", "With self-interaction taken out, the study in r²SCAN traps a hole 1.97 eV from the valence-band top, at a charge of 0. Methods can differ by half an eV or more on such a carrier, even on one structure.", "HSE06 often makes so wide a gap too narrow, by a few tenths of an eV or, in the widest, by over 2 eV, so levels may lie further from one edge or both than is given, and one just inside the true gap may be missed."]}, "run_times": {"this_property": ["Our DFT code, r²SCAN single point (60 atoms, 18 k-points): 12 s on 16 vCPUs (AMD EPYC).", "Our DFT code, HSE06 single point with band energies (60 atoms, 8 k-points, bands at 1 k-point): 2.9 min on 32 vCPUs (AMD EPYC).", "Our DFT code, r²SCAN single point with band energies (60 atoms, 24 k-points, bands at 4 k-points): 21 s on 16 vCPUs (AMD EPYC).", "Our DFT code, r²SCAN DFPT Γ-point phonons, permittivity and Born charges with their ground state (60 atoms, 18 k-points, further k-points of its own for the field's response): 5.3 min on 16 vCPUs (AMD EPYC).", "pydefect, finite-size charge corrections, 20 runs: 2 to 4 s each on 4 vCPUs, summing to 60 s.", "Its runs, timed or not, include those on the perfect crystal, and the semilocal search for the defect's structures."]}}